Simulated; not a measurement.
{"formula": "TiFeRhSi", "space_group": "F-43m", "property": "magnetic ground state among collinear orders", "method": {"name": "r²SCAN", "program": "dft", "known_error": "On metals of V to Ni other than oxides and halides in our tests, it told rightly whether a magnet has a net moment or is an antiferromagnet in 82 of 96, made strong magnets' net moments 14% too large on average, and gave moments to 13 of 22 that have no magnetic order. Its competing phases and elements may have used any of our builds. Put on one zero, their energies agreed within 0.13 meV per atom in nine of ten, but about one magnetic run in fifty ended in another state."}, "notes": ["The moments are spins alone, and a site's is that within a sphere whose radius is about 0.4 of its atom's shortest bond.", "r²SCAN puts the magnetic metals Cr, Fe and Co too low in energy beside many of their compounds, so one that has been made can seem unstable, most of all where that element is among its competing phases.", "Plain r²SCAN's moments in the antiferromagnetic metals that we tested were about right where the measured ones are large, but 1 to 2 μB too high where those are about 2 μB or less. Plain r²SCAN also gives moments, small or large, to many metals that have no magnetic order."], "caution": "Some of these results are doubtful; see the notes after them.", "values": {"magnetic_order": "antiferromagnetic", "kind_of_order_is_decided_in_this_method": true, "net_moment_μB_per_formula_unit": 0.0, "site_moments_μB": {"Fe": [1.73, -1.73], "Rh": [0.1, -0.1]}, "list_of_orders": [{"order": "the ground state's order (spins opposed in 2/3 of the Fe–Fe pairs at 4.16 Å and none at 5.88 Å)", "energy_meV_per_magnetic_atom": -74}, {"order": "spins opposed in 2/3 of the Fe–Fe pairs at 4.16 Å and 1/3 at 5.88 Å", "energy_meV_per_magnetic_atom": -28}, {"order": "parallel spins (1.3 μB on Fe)", "energy_meV_per_magnetic_atom": 0}, {"order": "spins opposed in half of the Fe–Fe pairs at 4.16 Å and all at 5.88 Å", "energy_meV_per_magnetic_atom": 103}]}, "structure": {"cell": {"a": 5.891}, "sites": [["Ti", "4a", 0, 0, 0], ["Fe", "4c", 0.25, 0.25, 0.25], ["Rh", "4d", 0.75, 0.75, 0.75], ["Si", "4b", 0.5, 0.5, 0.5]], "relaxed_in": "r²SCAN", "starting_structure": "a calculated one from the Open Quantum Materials Database"}, "ground_state": {"method": "r²SCAN", "program": "dft", "energy_above_hull_meV_per_atom": 62}, "notes_on_the_results": {"notes": ["By their coarse meshes of k-points, the list's energies can be several meV off.", "Spins are opposed in 2/3 of the Fe–Fe pairs at 4.17 Å and in none at 5.89 Å. The spins form alternating (100) layers, 2.9 Å apart.", "This is the lowest state found from eight collinear starts. The list's distances and energies, per Fe, are from rougher runs with fewer k-points, on the structure relaxed from parallel spins. With the two compared states relaxed and with the full k-points, this state lies 77 meV per Fe below parallel spins. The list leaves out the state without moments, which lies at +386.", "In its magnetic order, a distortion strains the crystal by up to 0.2%, which is averaged out in the structure that is given."]}}